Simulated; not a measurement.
{"formula": "Ag6Se2ClF", "space_group": "R3", "property": "refractive index and optical absorption", "method": {"name": "r²SCAN by independent particles, moved to HSE06's gap, without excitons, local fields, phonons or spin–orbit coupling", "program": "dft", "known_error": "In our tests on 54 crystals with direct gaps over 1.2 eV, it missed the refractive index measured below the gap by 3% on average, while Abbe numbers were about a quarter too high, and absorption near the edge was often only half the measured."}, "notes": ["The onsets share the error of HSE06's gap. In our tests on 80 compounds of Cu or Ag, HSE06 missed the measured gap by 0.35 eV on average, and was usually too narrow.", "Coordinates of k are in the reciprocal axes of the conventional cell.", "The remaining notes are on the crystal's structure and ground state.", "r²SCAN puts Cu's and Ag's filled d levels too high, so such a compound's gap is typically 0.6 to 1.1 eV too narrow, and can close."], "caution": "The crystal's structure or ground state is in some doubt; see the notes after the results.", "values": {"refractive_index_at_long_wavelengths": 2.97, "electronic_permittivity": 8.82, "refractive_index_at_589_nm": 3.14, "refractive_index_at_589_nm_by_polarisation": {"across c": 2.98, "along c": 3.47}, "birefringence_at_long_wavelengths": 0.124, "birefringence_at_589_nm": 0.482, "abbe_number": null, "onset_of_direct_absorption_at_1_per_μm_eV": 1.64, "onset_above_band_gap_eV": 0.61, "onset_of_direct_absorption_at_10_per_μm_eV": 1.75, "direct_absorption_at_589_nm_per_μm": 26, "efficiency_of_an_ideal_solar_cell_0.5_μm_thick_by_direct_absorption_percent": 16.0}, "structure": {"cell": {"a": 6.352, "c": 17.221}, "sites": [["Ag", "9b", 0, 0.56, 0], ["Ag", "9b", 0.0744, 0.2964, 0.5359], ["Se", "3a", 0, 0, 0.2247], ["Se", "3a", 0, 0, 0.7717], ["Cl", "3a", 0, 0, -0.0027], ["F", "3a", 0, 0, 0.4299]], "relaxed_in": "r²SCAN", "starting_structure": "a calculated one from the Alexandria database"}, "ground_state": {"method": "r²SCAN", "program": "dft", "energy_above_hull_meV_per_atom": 29, "magnetic_order": "none"}, "notes_on_the_results": {"notes": ["Every transition is moved up by 0.51 eV, which makes the least direct gap 1.64 eV, as in HSE06. The band gap in HSE06 is 1.03 eV, and without phonons nothing is absorbed between the two.", "The transition across r²SCAN's least direct gap, at a point near k = (0, 0, 1.33), is weak: its Kane energy 2|p|²/m is 0.94 eV, as a mean over polarisations (1.4 across c and 0.00 along c). The first transition at that point whose mean Kane energy is 1 eV or more lies 0.91 eV higher.", "Some polarisation reaches 1 per μm at 1.64 eV, and at 1.73 eV all of them do, a spread of 0.10 eV. By axis, it is first reached at 1.64 eV across c and 1.73 eV along c.", "Up to 9 eV, the mean ε₂, smoothed by 0.1 eV, has 5 peaks, of which the lowest in energy and the most prominent are 9.2 at 2.0 eV, 10 at 2.5 eV, 6.8 at 3.8 eV and 7.5 at 4.3 eV.", "Light of 589 nm lies above the direct gap, so the index there is the real part of a complex one, which we haven't tested and which can change fast with the wavelength. The mean index doesn't rise from 656 nm to 486, where it is 4.03 and 3.23, so it has no Abbe number.", "Sunlight (AM1.5G) offers 46.8 mA/cm² above the band gap of 1.03 eV, of which a film 500 nm thick on a mirror, with no reflection at its front, absorbs 24.2 by direct transitions. With only the radiative loss of a perfect absorber with that gap, a film's efficiency would be 16.0%. With so indirect a gap a real film also absorbs with a phonon's help, as silicon does, and could be far more efficient.", "The remaining notes are on the crystal's structure and ground state.", "The crystal's relaxation moved far from the starting structure."]}, "run_times": {"this_property": ["HSE06 single point with band energies (10 atoms, 98 k-points, bands at 9 k-points): 2.0 min on 16 vCPUs (Intel Xeon).", "HSE06 single point (10 atoms, 98 k-points): 37 s on 16 vCPUs (Intel Xeon).", "r²SCAN single point with independent-particle optics (10 atoms, 196 k-points, 120 bands, k·p interpolation between the k-points): 92 s on 4 vCPUs (Intel Xeon).", "r²SCAN single point with independent-particle optics (10 atoms, 196 k-points, 1 k-point for the optics, 15 empty bands): 50 s on 4 vCPUs (Intel Xeon).", "Together these used 51 vCPU-minutes."]}}